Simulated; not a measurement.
{"step": "HCN* → CN* + H*", "covered_by": "CN*, 7 in the cell, or 6.8 a nm²", "face": "Ir(111)", "about": "Part of a network of reactions for the thermal atomic layer deposition of Ir on itself. The slab was cut from the crystal at rev-vdW-DF2's lattice (a = 3.859 Å), and is 11.1 Å thick, with its lowest 67% of atoms held. In rev-vdW-DF2's tests of this slab with Cl, CO and an adatom, a finer k-mesh than the energies' moved an energy of adsorption by up to 0.02 eV (1.0%), a wider cell (where the site was the same) by 0.05 eV (2.3%), and more held layers by 0.06 eV (2.9%), where the percentages are of those energies' mean size.", "method": "Plane-wave PAW DFT in our DFT code. rev-vdW-DF2 made the structures and vibrations, from starts that learned potentials proposed, and r²SCAN+rVV10, optB88-vdW and RPBE are single points on those structures. optB88-vdW is close kin to rev-vdW-DF2, so their agreement shows little. RPBE has no dispersion, so it binds large fragments too weakly, to the slab and to each other. A star marks what is adsorbed. Energies are electronic, with no zero-point energy unless they say so. PET-MAD ran with D3 dispersion. The slab is Ir96, with its lowest 64 atoms held, in a cell of 1.03 nm² by 27.5 Å, with a dipole correction. Its k-mesh is 2×2 shifted for structures and 3×3 shifted for energies, which are extrapolated from a Gaussian smearing of 0.2 eV. Each energy had a search for lower electronic states. rev-vdW-DF2's also tested for a magnet, and the other methods have spin only where it found one. In a bond or a structure the slab's atoms are marked (s) and the layer's (l), and z is from the slab's highest atom under the layer alone. Atoms count as bonded within 1.22 times the sum of their covalent radii plus 0.1 Å, and hollows of different stacking aren't told apart. Wavenumbers are with the slab held still, so by the reduced mass the stretch of a bond to one of its atoms is too low, by up to about half where that atom is much the lighter. The layer is held still too, so the stretch of a heavy atom's bond to one of its light atoms can be several times too low. The layer's copies are spectators, and whatever the equation names is added to them. Every structure has that same count, which stay whole on the slab but are arranged anew, and its energy is taken against the layer alone, as its own search arranged it, which needn't be the lowest way. What is added can squeeze the spectators into the rest of a small cell, which can cost more than on a wide face at this coverage. Only a metal atom that is added, bare or in a complex, may bond to spectators, and not if one of its ligands is their like. Any other bond to one counts as another species, and so as another step. Whether such a layer would form, or last at a process's temperature, isn't tested here. Each reactant and product is at its lowest found, in a cell of its own with the whole layer.", "the_layer_alone_in_rev-vdW-DF2": {"copies_by_their_bonds": {"C to 2 Ir; N to 1 Ir": 6, "C to 1 Ir": 1}}, "search": "The learned potential PET-MAD began 18 scans and 40 guesses with the bonds half made, tried tops in 112 further arrangements of the spectators, and refined the lowest. DFT tried 2 of its lowest paths, and a lower one may exist. Moves between sites, of the spectators too, are taken to be faster than the step.", "known_errors": ["Against 15 barriers of small molecules on Ru, Rh, Ir and NiAl, derived from measurements (three are those of functionals that match molecular beams, one of them RPBE), the mean absolute error was 0.41 eV (46% of the mean size) in rev-vdW-DF2, 0.50 (55%) in r²SCAN+rVV10, 0.35 (39%) in optB88-vdW and 0.16 (18%) in RPBE. On average rev-vdW-DF2 put the 7 from the gas 0.56 eV (77%) too low, the 5 splittings on the surface 0.29 eV (31%) too low and the 3 recombinations 0.28 eV (22%) too high. In rev-vdW-DF2, 29 differences between them of over 0.2 eV (0.87 on average) were 58% off, and 86% had the right sign. So rev-vdW-DF2 missed our pass mark (0.2 eV and 25%, with differences under 50% off and 85% right in sign). RPBE met it. Trends between faces are barely tested. No measured case had a halogen, a precursor or a large ligand, or was on Mo or a silicide.", "That check is of clean faces. Among spectators only two values were checked, water's binding among O on Ru and CO's barrier to burning among O on Rh (with 0.44 of a layer, against the measured 0.5), and the mean absolute error was 0.18 eV (20% of the mean size) in rev-vdW-DF2, 0.33 (37%) in r²SCAN+rVV10, 0.18 (21%) in optB88-vdW and 0.27 (30%) in RPBE. These are too few for a pass.", "A lower arrangement may exist. A fragment that is no step's reactant has seldom had such a start.", "Of 161 random states and tops on covered faces, a search twice as long from another seed found one lower by over 0.1 eV for 29 (18%), by 1.12 eV at most, and only a higher one for 25. It found one for 1 of the 2 that had none.", "In 14 random cases with no spin in the narrower cells, VASP's r²SCAN+rVV10 gave the saddles' heights over their two ends within 0.008 eV of this program's on average (1.0% of their mean size), and 0.04 eV at worst."], "outcome": "The top is a saddle that was converged on DFT's forces, with a negative curvature along its mode. DFT relaxations from its two sides gave the structures before and after it. Those could stop at 0.05 eV/Å, so either may be a shelf and no true minimum.", "top_above_the_reactants_eV": {"covered": {"rev-vdW-DF2": 1.89, "r²SCAN+rVV10": 2.05, "optB88-vdW": 1.87, "RPBE": 1.68, "range": "0.37 eV, 20% of their mean size (0.18 eV without RPBE)"}, "clean": {"rev-vdW-DF2": 1.06, "r²SCAN+rVV10": 1.06, "optB88-vdW": 1.1, "RPBE": 1.04}}, "top_above_the_free_molecule_eV": {"covered": {"rev-vdW-DF2": 0.47, "r²SCAN+rVV10": 0.52, "optB88-vdW": 0.39, "RPBE": 0.93, "range": "0.54 eV, 94% of their mean size (0.13 eV without RPBE)", "signs": "agree"}, "clean": {"rev-vdW-DF2": -0.36, "r²SCAN+rVV10": -0.6, "optB88-vdW": -0.18, "RPBE": 0.37}}, "top_above_the_products_eV": {"covered": {"rev-vdW-DF2": 0.6, "r²SCAN+rVV10": 0.7, "optB88-vdW": 0.54, "RPBE": 0.4, "range": "0.30 eV, 54% of their mean size (0.16 eV without RPBE)"}, "clean": {"rev-vdW-DF2": 0.95, "r²SCAN+rVV10": 1.07, "optB88-vdW": 1.04, "RPBE": 1.02}}, "reaction_energy_eV": {"covered": {"rev-vdW-DF2": 1.29, "r²SCAN+rVV10": 1.35, "optB88-vdW": 1.33, "RPBE": 1.29, "range": "0.06 eV, 5% of their mean size (0.06 eV without RPBE)", "signs": "agree"}, "clean": {"rev-vdW-DF2": 0.1, "r²SCAN+rVV10": -0.01, "optB88-vdW": 0.05, "RPBE": 0.02}}, "rise_of_the_top_from_the_clean_face_eV": {"rev-vdW-DF2": 0.83, "r²SCAN+rVV10": 1.12, "optB88-vdW": 0.57, "RPBE": 0.56, "range": "0.56 eV, 73% of their mean size (0.55 eV without RPBE)", "signs": "agree"}, "rates": {"about": "By transition-state theory, at kT/h over the highest in free energy of the top and the two sides, with no tunnelling, diffusion or count of equivalent paths. Where two fragments meet, a constant is per site, and is to be multiplied by both coverages. The adsorbate's atoms vibrate harmonically on a rigid slab, with imaginary modes and those under 50 cm⁻¹ raised to that, which understates the entropy of what is loosely bound. They leave out the layer's own vibrations and the entropy of its arrangements.", "°C": [200, 300, 400], "forward": {"rev-vdW-DF2_zero_point_change_to_the_top_eV": -0.12, "rev-vdW-DF2_prefactor_over_the_top_at_300_°C_per_s": "1.7e+13", "log10_rate_constant_per_s": {"rev-vdW-DF2": [-5.7, -2.3, 0.0], "r²SCAN+rVV10": [-7.4, -3.7, -1.2], "optB88-vdW": [-5.5, -2.2, 0.1], "RPBE": [-3.5, -0.5, 1.6], "range": [3.9, 3.2, 2.8], "range_without_RPBE": [1.9, 1.5, 1.3]}}, "backward": {"rev-vdW-DF2_zero_point_change_to_the_top_eV": -0.02, "rev-vdW-DF2_prefactor_over_the_top_at_300_°C_per_s": "2.5e+13", "log10_rate_constant_per_s": {"rev-vdW-DF2": [7.2, 8.3, 9.1], "r²SCAN+rVV10": [6.1, 7.4, 8.3], "optB88-vdW": [7.7, 8.8, 9.5], "RPBE": [9.3, 10.1, 10.6], "range": [3.2, 2.7, 2.3], "range_without_RPBE": [1.6, 1.4, 1.2]}}, "from_the_gas": {"about": "Of an ideal gas that is trapped at every collision, and then either leaves or takes this step, on 15 sites a nm². It assumes a free way to where the path begins, which may be a ready hole in the layer, so the real chance may be orders of magnitude lower.", "collisions_per_site_and_s_at_10_Pa": [16000.0, 14000.0, 13000.0], "log10_chance_per_collision_if_the_way_in_is_free": {"rev-vdW-DF2": [-7.5, -6.6, -5.9], "r²SCAN+rVV10": [-8.0, -7.0, -6.3], "optB88-vdW": [-6.5, -5.8, -5.3], "RPBE": [-12.3, -10.6, -9.3], "range": [5.8, 4.8, 4.0], "range_without_RPBE": [1.5, 1.2, 1.0]}}}, "in_rev-vdW-DF2": {"apart": {"HCN*": "N to 1 Ir", "CN*": "C to 2 Ir; N to 1 Ir", "H*": "H to 1 Ir"}, "along_the_path": {"before": {"eV_against_the_top_on_the_structures_mesh": -1.14, "parting_C1–H2_Å": 1.1, "bonded": "C to 1 Ir; N to 1 Ir"}, "top": {"eV_against_the_top_on_the_structures_mesh": 0.0, "parting_C1–H2_Å": 1.18, "bonded": "C to 1 Ir; H to 1 Ir"}, "after": {"eV_against_the_top_on_the_structures_mesh": -0.53, "parting_C1–H2_Å": 2.27, "bonded": "C to 2 Ir; H to 1 Ir; N to 1 Ir"}}, "at_the_top": {"bonds_to_the_slab_Å": {"C1–Ir(s)": [2.07], "H2–Ir(s)": [1.97]}, "own_bonds_Å": {"C1–H2": 1.18, "C1–N3": 1.18}, "bader_charge_e": -0.01, "bader_charges_e": {"C1": 0.68, "H2": 0.24, "N3": -0.92}, "work_function_eV": {"the_layer_alone": 7.6, "with_it": 8.34}, "wavenumbers_cm-1": "192i 71 92 287 297 478 691 1900 2310", "to_the_nearest_spectators_Å": ["H2–N(l) 2.23", "C1–N(l) 2.96", "C1–N(l) 3.03"], "structure_Å": "C1 0.00 0.00 2.01; H2 0.89 0.77 1.92; N3 -0.62 -0.52 2.87; Ir(s) 0.49 0.39 0.04; N(l) 2.43 2.36 2.14; N(l) -1.42 2.59 2.15; N(l) 2.45 -1.77 2.17"}}, "run_times": ["a search for a fragment's layers with the learned potential PET-MAD (132 atoms): 5,350 s on 16 vCPUs (AMD EPYC).", "anneals by molecular dynamics, and relaxations with a learned potential, and not DFT (110 atoms): 112 s on one shared H100.", "relaxations with a learned potential, and not DFT (110 atoms): 2 s on one shared H100.", "rev-vdW-DF2 relaxation of a slab in our DFT code, 5 runs (110 atoms): 85 to 513 s each on 16 vCPUs (AMD EPYC, Intel Xeon).", "rev-vdW-DF2 single point on a slab in our DFT code, with a search for lower electronic states, 3 runs (110 to 113 atoms): 212 to 1,058 s each on 16 vCPUs (AMD EPYC, Intel Xeon).", "a search for a fragment's poses with the learned potential PET-MAD (99 atoms): 209 s on 16 vCPUs (AMD EPYC).", "a search for a step's saddles with the learned potential PET-MAD, 2 runs (99 to 113 atoms): 714 to 2,546 s each on 16 vCPUs (AMD EPYC).", "a search for a fragment's poses among spectators with the learned potential PET-MAD (113 atoms): 667 s on 16 vCPUs (Intel Xeon).", "rev-vdW-DF2 search for a saddle and its ends in our DFT code, with the learned potential PET-MAD choosing the steps (113 atoms): 1,427 s on 16 vCPUs (AMD EPYC).", "r²SCAN+rVV10 single point on a slab in our DFT code, with a search for lower electronic states, 2 runs (110 to 113 atoms): 251 to 304 s each on 16 vCPUs (AMD EPYC).", "optB88-vdW single point on a slab in our DFT code, with a search for lower electronic states, 2 runs (110 to 113 atoms): 66 to 202 s each on 16 vCPUs (AMD EPYC, Intel Xeon).", "RPBE single point on a slab in our DFT code, with a search for lower electronic states, 2 runs (110 to 113 atoms): 61 to 103 s each on 16 vCPUs (AMD EPYC).", "rev-vdW-DF2 force constants of an adsorbate by finite differences in our DFT code (113 atoms): 1,057 s on 16 vCPUs (Intel Xeon)."]}